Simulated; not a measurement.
{"formula": "MgMn3Pd4", "space_group": "Fmmm", "property": "orbital make-up of the electronic states", "method": {"name": "r²SCAN, with Löwdin's projections of the states", "program": "our DFT code", "known_error": "In our tests on 61 crystals, our DFT code and VASP agreed within 0.05 eV on a centre and 1 point on a share nine times in ten, but another choice of orbitals often changes a share by 10 to 60% of itself, and typically moves a centre by 0.1 eV, or by 0.3 for an early metal's d and 0.7 for a metal's p."}, "notes": ["Our DFT code projects the states on free atoms' orbitals, made orthogonal by Löwdin's method, and our own script averages over energy, so counts and shares are approximate.", "A shell's centre is the mean energy of the middle 80% of its filled states, over all its element's atoms, and its marks are the means around their 10% and 90% points. Its count includes its share of the bonds, so a formally empty shell has one too.", "Energies are from the Fermi level, and states are counted down to −12 eV. A shell may have gaps between its marks, so its centre is a mean and needn't be a level. Weight in a distant band can pull a mark far out, and the centre too.", "Densities of states are of both spins, and are converged to about 5%, except beside narrow peaks and in dips. Those at the Fermi level are averaged over about 0.1 eV, so beside a steep edge they take in its tail.", "The remaining notes are on the crystal's structure and ground state.", "r²SCAN can give a metal moments that are too large, or that the real one lacks, and can choose the wrong order.", "r²SCAN's large moments on Mn made several metals' volumes over 5% too large in our tests."], "caution": "Some of these results are doubtful; see the notes after them.", "structure": {"cell": {"a": 5.828, "b": 7.078, "c": 11.622}, "sites": [["Mg", "4a", 0, 0, 0], ["Mn", "4b", 0, 0, 0.5], ["Mn", "8i", 0, 0, 0.2534], ["Pd", "16j", 0.25, 0.25, 0.1263]], "relaxed_in": "r²SCAN", "starting_structure": "a calculated one from the Alexandria database"}, "values": {"filled_shells": {"Mn 3d": {"electrons_per_atom": 5.4, "centre_eV": -3.8, "lower_mark_eV": -5.3, "upper_mark_eV": -2.0}, "Pd 4d": {"electrons_per_atom": 9.5, "centre_eV": -3.7, "lower_mark_eV": -5.3, "upper_mark_eV": -2.1}}, "states_at_the_fermi_level_per_eV_per_atom": 0.17, "mean_states_per_eV_per_atom_in_ranges_from_the_fermi_level": {"−1.5 to 0 eV": 0.24, "−0.3 to 0 eV": 0.14, "0 to 0.3 eV": 0.3, "0 to 1.5 eV": 0.83}, "shares_at_the_fermi_level_percent": {"Mn 3d": 22, "Pd 4d": 14, "the rest": 64}, "states_at_the_fermi_level_per_eV_per_atom_of_its_element": {"Mn 3d": 0.1, "Pd 4d": 0.048}}, "ground_state": {"method": "r²SCAN", "program": "our DFT code", "energy_above_hull_meV_per_atom": 21, "magnetic_order": "antiferromagnetic"}, "notes_on_the_results": {"notes": ["Within 1.5 eV of the Fermi level the density of states, per eV and atom and averaged over about 0.1 eV, is highest (1.50) at +1.15 eV. Within 1.5 eV of the Fermi level it is lowest (0.13) at −0.35 eV.", "The rest of the states lies in shells that aren't named, such as most elements' outer s, or in no orbital, as between the atoms. At the Fermi level it is so large that the named shells are a poor description. Most metals' empty p shells aren't projected on, so their neighbours' counts and shares take in part of that weight.", "The remaining notes are on the crystal's structure and ground state.", "The crystal's relaxation began in space group I4/mmm with 8 atoms in the primitive cell, and didn't keep that symmetry."]}, "run_times": {"this_property": ["Our DFT code, r²SCAN single point with density of states (16 atoms, 6×6×6 k-mesh, 11×11×11 k-mesh for the density of states, spin-polarised): 1.7 min on 16 vCPUs (AMD EPYC)."]}}